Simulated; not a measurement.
{"formula": "LaVI5O16", "space_group": "P2_1/c", "property": "relaxed structure and ground state", "method": {"name": "B3LYP", "program": "dft", "in_general": "The crystal is relaxed with density functional theory in a plane-wave PAW code, using B3LYP, a hybrid functional that was fitted to molecules, with a fifth of exact exchange, with spin. DFT starts from a learned potential's guess (PET-MAD or PET-OMat) where that lies near the starting structure, and from the starting structure too where the guess goes far. A few collinear magnetic orders are tried wherever a moment survives, and the relaxation keeps the starting symmetry unless such an order lowers it. All this is at 0 K, for perfectly ordered crystals, without zero-point energy, spin–orbit coupling, a Hubbard U or long-range dispersion forces. Here r²SCAN relaxes each crystal first and searches its magnetic orders. B3LYP then relaxes it again on a coarser k-mesh, and its energy is corrected to the usual mesh by the change that r²SCAN shows between the two. In HSE06, where we tested it, that leaves an error of about 2 meV per atom in an insulator, and up to 20 in a metal. Where both functionals give a crystal no moments and a gap of over 0.15 eV, and r²SCAN shows that the coarser mesh displaces its structure, that is corrected in the same way."}, "values": {"volume_Å3_per_atom": 16.51, "density_g_per_cm3": 4.73, "formation_energy_eV_per_atom": -0.931, "band_gap_eV": 3.97, "least_direct_gap_eV": 3.99, "magnetic_order": "ferromagnetic", "net_spin_moment_μB_per_formula_unit": 1.0, "largest_atomic_spin_moment_μB": 0.7}, "structure": {"cell": {"a": 7.728, "b": 18.422, "c": 12.898, "beta": 124.22}, "sites": [["La", "4e", 0.0029, 0.2335, 0.2547], ["V", "4e", 0.4965, 0.5012, 0.7709], ["I", "4e", 0.0329, 0.5072, 0.245], ["I", "4e", 0.1342, 0.629, 0.5575], ["I", "4e", 0.3047, 0.327, 0.0971], ["I", "4e", 0.3545, 0.6639, 0.0688], ["I", "4e", 0.4544, 0.1242, 0.0636], ["O", "4e", -0.001, 0.0956, 0.2078], ["O", "4e", 0.0505, 0.1755, 0.4491], ["O", "4e", 0.1021, 0.0466, 0.8793], ["O", "4e", 0.189, 0.6631, 0.9], ["O", "4e", 0.196, 0.6962, 0.4796], ["O", "4e", 0.2105, 0.6822, 0.6939], ["O", "4e", 0.2481, 0.1916, 0.9772], ["O", "4e", 0.2485, 0.2146, 0.7019], ["O", "4e", 0.288, 0.0762, 0.624], ["O", "4e", 0.304, 0.5229, 0.2925], ["O", "4e", 0.3301, 0.5663, 0.0862], ["O", "4e", 0.3192, 0.5151, 0.797], ["O", "4e", 0.3559, 0.0869, 0.153], ["O", "4e", 0.3551, 0.6861, 0.3181], ["O", "4e", 0.3704, 0.5738, 0.6219], ["O", "4e", 0.3915, 0.1712, 0.4076]], "relaxed_in": "B3LYP", "starting_structure": "a measured one from the Crystallography Open Database", "before_relaxation": {"space_group": "P2_1/c", "cell": {"a": 7.562, "b": 18.102, "c": 12.624, "beta": 124.26}, "sites": [["La", "4e", 0.0119, 0.2338, 0.2602], ["V", "4e", 0.4961, 0.5013, 0.7682], ["I", "4e", 0.0297, 0.5051, 0.2408], ["I", "4e", 0.1288, 0.6293, 0.5518], ["I", "4e", 0.3129, 0.3264, 0.1024], ["I", "4e", 0.3457, 0.6629, 0.0658], ["I", "4e", 0.4579, 0.1247, 0.0631], ["O", "4e", 0.0091, 0.0928, 0.2105], ["O", "4e", 0.0487, 0.1763, 0.4525], ["O", "4e", 0.0943, 0.0515, 0.8741], ["O", "4e", 0.1725, 0.6612, 0.8931], ["O", "4e", 0.2021, 0.6964, 0.4763], ["O", "4e", 0.2177, 0.6822, 0.6935], ["O", "4e", 0.25, 0.1943, 0.9741], ["O", "4e", 0.267, 0.2214, 0.7094], ["O", "4e", 0.2819, 0.0786, 0.6346], ["O", "4e", 0.3116, 0.5223, 0.3], ["O", "4e", 0.318, 0.5646, 0.0859], ["O", "4e", 0.3306, 0.5186, 0.8061], ["O", "4e", 0.3479, 0.0881, 0.1507], ["O", "4e", 0.3518, 0.6863, 0.3128], ["O", "4e", 0.359, 0.57, 0.6107], ["O", "4e", 0.3959, 0.1667, 0.412]]}}, "measured": ["The calculation began from the structure of COD 7026263 (Sun et al., Dalton Transactions, 2010, doi:10.1039/c0dt00305k)."], "notes_on_the_results": {"notes": ["Relaxed LaVO(IO₃)₅: space group P2_1/c, 92 atoms in the primitive cell, 16.51 Å³ per atom, 4.73 g/cm³", "Neighbours: La has 9 O at 2.53 to 2.76 Å. V has 6 O (1 at 1.60 and 5 at 1.99 to 2.16 Å) [VO₆ octahedron, uneven bonds, angles 76 to 103°]. I1 has 4 O (2 at 1.80, 1 at 1.85 and 1 at 2.49 Å) [IO₃ trigonal pyramid]. I2, I3, I4 and I5 have 3 O at 1.80 to 1.84 Å [IO₃ trigonal pyramid]. O1, O2, O4, O5, O6, O7, O8, O14 and O16 have 1 I at 1.80 to 1.82 Å and 1 La at 2.53 to 2.76 Å. O3 has 1 I at 1.80 Å. O9, O10, O11, O13 and O15 have 1 I at 1.83 to 1.85 Å and 1 V at 1.99 to 2.16 Å (I–O–V 122 to 140°). O12 has 1 V at 1.60 Å and 1 I at 2.49 Å (V–O–I 152°).", "DFT ends in this structure both from the starting structure and from a learned potential's guess. Those two relaxations were in r²SCAN, from whose result B3LYP went on.", "Formation energy: −0.931 eV per atom, from double hcp La (space group P6_3/mmc), bcc V (space group Im-3m), solid I₂ (space group Cmce) and O₂ molecules.", "Magnetism: undecided, since B3LYP can't rank its best parallel and opposed orders. The results here are for the one that is ferromagnetic, with a net moment of 1.00 μB per formula unit (μ₀M = 0.031 T). The moments within atomic spheres, whose radii are about 0.4 of each atom's shortest bond and so grow with it, are V 0.70, O12 −0.09 μB. r²SCAN searched the magnetic orders from six collinear starts, and its best with opposed spins was then relaxed in B3LYP too. In B3LYP that lies within 0.1 meV per V of parallel spins, which is too little to rank them.", "r²SCAN had relaxed the crystal to 15.52 Å³ per atom.", "Band gap (B3LYP): 3.97 eV, indirect, from the zone-boundary point k = (0.5, 0, −0.5) to the zone-boundary point k = (0.5, 0, 0). At their nearest, the two edges' k-points lie 0.29 Å⁻¹ apart. Both edges belong to the majority spin. The least direct gap within one spin is 3.99 eV, at the zone-boundary point k = (0.5, 0, 0). On this structure r²SCAN's gap is 1.78 eV, and its least direct gap within one spin is 1.79 eV. Here k is in the reciprocal axes of the conventional cell."]}, "run_times": {"this_calculation": ["The learned potential PET-OMat, first guess at the structure, which DFT may not use (92 atoms): 17 s on 4 vCPUs (Intel Xeon).", "r²SCAN single point, 15 runs (92 atoms): from 21 s (6 k-points, light settings) to 8.6 min (24 k-points, spin-polarised) on 16 vCPUs (Intel Xeon), summing to 32 min.", "r²SCAN relaxation, 2 runs (92 atoms, 6 k-points, spin-polarised): 1.9 min (7 steps) and 6.0 min (10 steps) on 16 vCPUs (Intel Xeon).", "B3LYP single point, 2 runs (92 atoms, 2 k-points, spin-polarised): 69 to 90 s each on 32 vCPUs.", "PBEsol+U single point, 4 runs (92 atoms, 4 k-points, spin-polarised): 31 to 59 s each on 16 vCPUs (Intel Xeon), summing to 3.0 min.", "PBEsol+U search for the lowest filling of the orbitals, 2 runs (92 atoms, 4 k-points, spin-polarised, light settings): 2.7 to 3.4 min each on 16 vCPUs (Intel Xeon).", "B3LYP single point, 2 runs (92 atoms, 2 k-points, spin-polarised): 18 to 19 min each on 32 vCPUs (Intel Xeon).", "B3LYP relaxation, 2 runs (92 atoms, 2 k-points, spin-polarised, 9 steps): 5.0 to 8.0 min each on 32 vCPUs.", "r²SCAN single point with band energies, 2 runs (92 atoms, 24 k-points, spin-polarised): 3.8 min (bands at 15 k-points) and 6.0 min (bands at 32 k-points) on 16 vCPUs (Intel Xeon).", "B3LYP single point with band energies (92 atoms, 4 k-points, bands at 1 k-point, spin-polarised): 6.8 min on 32 vCPUs (Intel Xeon).", "Together these used 47 vCPU-hours."]}}